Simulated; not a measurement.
{"formula": "Ag2Ta4O11", "space_group": "R-3c", "property": "point defect", "of": {"defect": "Ta on Ag's site"}, "method": {"name": "DD-RSH-CAM supercell at one k-point, with the atoms held where r²SCAN left them after a search in PBEsol, and corrected for its size", "program": "VASP 6.6.1, with our DFT code for the band gap and the permittivities, and pydefect 0.10.1 for the correction"}, "notes": ["Charges from +4 to +2 were calculated, in a supercell of 102 atoms whose images lie 10.8 Å apart. There, at one mean-value k-point, away from Γ, VASP relaxed eleven defect structures with PBEsol, and then, with r²SCAN, the best at each charge that the defect held. A relaxation stops, often at its first step in the second functional, once it is predicted to gain under 4 meV more in the first or 8 meV in the second, and that gain is counted. One that runs out of steps may have up to 50 meV left. The size correction (after Kumagai and Oba) uses a static permittivity of 59 to 107 by axis.", "Where Ta has a partly filled d or f shell, its levels are less sure, since its structures and spins come from semilocal functionals, and a hybrid too can misplace such a shell.", "Each charge's spin was chosen at a k-point that splits degenerate levels, and in PBEsol unless another came close there, so a higher one may be the true one. Only the nearest neighbours are listed, so longer bonds may be left out.", "The remaining notes are on the crystal's structure and ground state.", "r²SCAN puts Cu's and Ag's filled d levels too high, so such a compound's gap is typically 0.8 to 1.5 eV too narrow, and can close."], "caution": "Some of these results are doubtful; see the notes after them.", "structure": {"cell": {"a": 6.213, "c": 36.957}, "sites": [["Ag", "12c", 0, 0, 0.1707], ["Ta", "6b", 0, 0, 0], ["Ta", "18e", 0.3635, 0, 0.25], ["O", "12c", 0, 0, 0.0932], ["O", "18e", 0.752, 0, 0.25], ["O", "36f", 0.0347, 0.2768, 0.531]], "relaxed_in": "r²SCAN", "starting_structure": "a calculated one from the Materials Project"}, "values": {"host_band_gap_eV": 5.1, "stable_charges": null, "transition_levels": [{"charges": "+4/+3", "above_valence_band_eV": 3.96, "below_conduction_band_eV": 1.14}, {"charges": "+3/+2", "above_valence_band_eV": 4.84, "below_conduction_band_eV": 0.26}, {"charges": "+2/+1", "above_valence_band_eV": null, "below_conduction_band_eV": null}, {"charges": "+1/0", "above_valence_band_eV": null, "below_conduction_band_eV": null}]}, "ground_state": {"method": "r²SCAN", "program": "our DFT code", "energy_above_hull_meV_per_atom": 0, "magnetic_order": "none"}, "notes_on_the_results": {"notes": ["VASP then ran DD-RSH-CAM on four of the defect's structures and on the perfect cell, with the atoms held. Those are the states that were stable in r²SCAN or might become so, with any other spin that lay lowest in PBEsol but that neither of the two could hold, and the hybrid hasn't tested any other charge. The valence-band top is the perfect cell's highest level, moved by r²SCAN's step from its k-point to the true top, and the gap of 5.1 eV is DD-RSH-CAM's by our DFT code. These values leave out spin–orbit coupling, which narrows the ground state's gap by 0.04 eV. DD-RSH-CAM's share of exact exchange falls from 100% at short range to 18% at long range, which is the inverse of the crystal's electronic permittivity, and is half way between at 0.3 Å. Where a band edge is made of d levels whose shell isn't full, DD-RSH-CAM's gap can be far too wide: by 1 to 3 eV in the monoxides from MnO to NiO (Liu et al., 2020, J. Phys.: Condens. Matter 32, 015502). In our tests it is 0.7 eV too wide in TiO₂, whose shell is empty, and in LiCoO₂, whose cobalt has no moment, it is 6.5 eV where HSE06 gives 4.2.", "As the Fermi level rises through the gap, the defect's charge seems to go from +4 to +3, then +2, then +1, then 0. (+4/+3) lies 3.96 eV above the valence-band top and 1.14 eV below the conduction-band bottom. (+3/+2) lies 4.84 eV above the valence-band top and 0.26 eV below the conduction-band bottom. (+2/+1) isn't settled: at a charge of +1, its electron might trap itself in so polar a crystal, and no distortion that would trap it was calculated. (+1/0) isn't settled: at a charge of +1, its electron might trap itself in so polar a crystal, and no distortion that would trap it was calculated. It isn't known whether the defect can turn negative.", "Counting from the valence-band top, the study from r²SCAN's energies, in HSE06's gap of 4.1 eV, has (+4/+3) at 3.43 eV; (+3/+2) unsettled at 3.94 eV; (+2/+1) not settled; (+1/0) not settled. That puts (+4/+3) 0.70 eV below HSE06's conduction-band bottom. That study's energy at a charge of +3 isn't plain r²SCAN's, whose self-interaction tends to spread a carrier. The trapped electron's energy is taken from its orbital, as calculated in the same structure without that carrier. Not all of that study's levels are settled.", "At a charge of +4, it has 6 O at 1.99 to 2.14 Å, where Ag had 7 O at 2.55 to 2.86 Å (of which 1 O is now 3.10 Å away), and 3 O atoms have moved 0.7 to 0.8 Å towards the defect's site. At a charge of +3, with one unpaired electron and 91% of the atoms' spin on one Ta, it has 7 O at 2.06 to 3.04 Å, where Ag had 7 O at 2.55 to 2.86 Å. At a charge of +2, it has 5 O at 1.99 to 2.33 Å, where Ag had 7 O at 2.55 to 2.86 Å (of which 3 O are now 3.42 to 3.88 Å away), and lies 1.3 Å off the site, and 2 O atoms have moved 0.6 to 0.7 Å towards the defect's site.", "With self-interaction taken out, the study in r²SCAN traps an electron 0.70 eV from the conduction-band bottom, at a charge of +3. Methods can differ by half an eV or more on such a carrier, even on one structure."], "on_the_method": {"known_error": "This sort of defect wasn't checked systematically, but donors' levels deeper than 0.1 eV were 0.4 eV from measured ones on average, and anion vacancies' 0.2 eV."}}, "run_times": {"this_property": ["Our DFT code, r²SCAN DFPT permittivity and Born charges with their ground state (34 atoms, 49 k-points, further k-points of its own for the field's response): 48 s on 16 vCPUs (AMD EPYC).", "Our DFT code, RPA@r²SCAN dielectric matrix at one q-point with its ground state (34 atoms, 4 k-points, 1,718 empty bands, 150 eV screening cutoff): 69 s on 16 vCPUs (AMD EPYC).", "Our DFT code, DD-RSH-CAM single point (34 atoms, 32 k-points): 2.1 min on 16 vCPUs (Intel Xeon).", "Our DFT code, DD-RSH-CAM's screened stand-in single point with band energies (34 atoms, 32 k-points, bands at 2 k-points): 3.4 min on 16 vCPUs (AMD EPYC).", "Our DFT code, r²SCAN single point (34 atoms, 32 k-points): 22 s on 4 vCPUs (Intel Xeon Platinum 8259CL).", "Our DFT code, HSE06 single point with band energies (34 atoms, 32 k-points, bands at 2 k-points): 96 s on 16 vCPUs (AMD EPYC).", "Our DFT code, r²SCAN single point with band energies (34 atoms, 50 k-points, bands at 4 k-points): 31 s on 4 vCPUs (Intel Xeon Platinum 8124M).", "Our DFT code, r²SCAN DFPT Γ-point phonons, permittivity and Born charges with their ground state (34 atoms, 49 k-points, further k-points of its own for the field's response): 2.8 min on 16 vCPUs (AMD EPYC).", "pydefect, finite-size charge corrections, 26 runs: 2 to 5 s each on 4 vCPUs, summing to 71 s.", "Its runs, timed or not, include those on the perfect crystal, and the semilocal search for the defect's structures."]}}